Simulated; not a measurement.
{"formula": "Au5SiSb", "space_group": "P4/mmm", "property": "band gap", "method": {"name": "HSE06, without phonons or spin–orbit coupling, but for the values that name the coupling", "program": "dft", "known_error": "In our tests HSE06 closed several narrow gaps, of up to 0.3 eV, and an optical one of 0.75 eV. A zero can also be false where the real crystal has a lower symmetry."}, "values": {"band_gap_eV": 0.0, "band_gap_with_spin_orbit_eV": 0.0}, "structure": {"cell": {"a": 4.328, "c": 7.029}, "sites": [["Au", "1a", 0, 0, 0], ["Au", "4i", 0, 0.5, 0.2985], ["Si", "1b", 0, 0, 0.5], ["Sb", "1c", 0.5, 0.5, 0]], "relaxed_in": "r²SCAN", "starting_structure": "a calculated one from the Alexandria database"}, "ground_state": {"method": "r²SCAN", "program": "dft", "energy_above_hull_meV_per_atom": 83, "band_gap_eV": 0.0, "band_gap_with_spin_orbit_eV": 0.0, "magnetic_order": "none"}, "notes_on_the_results": {"notes": ["When HSE06 is made self-consistent with spin–orbit coupling, there is still no gap."]}, "run_times": {"this_property": ["HSE06 single point with band energies (7 atoms, 128 k-points, bands at 6 k-points): 17 s on 16 vCPUs (AMD EPYC).", "r²SCAN+SOC single point with band energies (7 atoms, 192 k-points, with a search for the band edges over many further k-points): 9 s on 16 vCPUs (AMD EPYC).", "HSE06+SOC single point with band energies (7 atoms, 128 k-points, bands at 1 k-point): 1.7 min on 16 vCPUs (AMD EPYC).", "Together these used 34 vCPU-minutes."]}}